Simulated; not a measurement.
{"formula": "Li4CeSc3Se8", "space_group": "R-3m", "property": "a calculation that gave no result", "of": {"calculation": "an absorption spectrum", "settings": {"gap": "HSE06", "wavelength": 589, "thickness": 500}}, "method": {"name": "an absorption spectrum, for the crystal as relaxed in r²SCAN", "program": "dft"}, "notes": ["The remaining notes are on the crystal's structure and ground state.", "r²SCAN leaves the 4f electron of trivalent Ce at the Fermi level, which can make an insulator a metal. A partly filled 4f shell has several states in r²SCAN, and a calculation can end in one that is up to 0.1 eV per atom above the lowest.", "Beside the open 4f shell of trivalent Ce, Eu or Yb, the gap in r²SCAN usually opens at the 4f levels, and was 4 to 8 times too narrow in our tests on five oxides.", "r²SCAN can choose the wrong magnetic order, or give one to a crystal that really has none."], "caution": "The crystal's structure or ground state is in some doubt; see the notes after the results.", "structure": {"cell": {"a": 7.926, "c": 19.289}, "sites": [["Li", "3a", 0, 0, 0], ["Li", "9e", 0.5, 0, 0], ["Ce", "3b", 0, 0, 0.5], ["Sc", "9d", 0.5, 0, 0.5], ["Se", "6c", 0, 0, 0.2461], ["Se", "18h", 0.1571, 0.8429, 0.0842]], "relaxed_in": "r²SCAN", "starting_structure": "a calculated one from the Alexandria database"}, "ground_state": {"method": "r²SCAN", "program": "dft", "energy_above_hull_meV_per_atom": 24, "magnetic_order": "ferromagnetic", "kind_of_order_is_decided_in_this_method": false}, "notes_on_the_results": {"notes": ["It stopped with an error.", "The remaining notes are on the crystal's structure and ground state.", "The magnetic order is undecided, since the states that were compared may fill their orbitals differently."]}, "run_times": {"this_calculation": ["r²SCAN single point with independent-particle optics (16 atoms, 9×9×9 k-mesh, 1 k-point for the optics, 47 empty bands, spin-polarised): 3.0 min on 16 vCPUs (Intel Xeon).", "r²SCAN single point with independent-particle optics, stopped by an error (16 atoms, 9×9×9 k-mesh, 93 empty bands, spin-polarised): 3.1 min on 16 vCPUs (Intel Xeon).", "Together these used 98 vCPU-minutes."]}}